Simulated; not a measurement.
{"formula": "PtAs2", "space_group": "Pa-3", "property": "relaxed structure and ground state", "method": {"name": "revPBE+D3", "program": "dft", "in_general": "The crystal is relaxed with density functional theory in a plane-wave PAW code, using revPBE+D3, with spin. That is revPBE, a GGA functional, with the D3(BJ) correction for dispersion forces. DFT starts from a learned potential's guess (PET-MAD or PET-OMat) where that lies near the starting structure, and from the starting structure too where the guess goes far. A few collinear magnetic orders are tried wherever a moment survives, and the relaxation keeps the starting symmetry unless such an order lowers it. All this is at 0 K, for perfectly ordered crystals, without zero-point energy, spin–orbit coupling or a Hubbard U."}, "structure": {"cell": {"a": 5.957}, "sites": [["Pt", "4a", 0, 0, 0], ["As", "8c", 0.3831, 0.3831, 0.3831]], "relaxed_in": "revPBE+D3", "starting_structure": "a measured one from the Crystallography Open Database", "before_relaxation": {"space_group": "Pa-3", "cell": {"a": 5.967}, "sites": [["Pt", "4a", 0, 0, 0], ["As", "8c", 0.383, 0.383, 0.383]]}}, "values": {"volume_Å3_per_atom": 17.61, "density_g_per_cm3": 10.84, "formation_energy_eV_per_atom": -0.534, "band_gap_eV": 0.3, "least_direct_gap_eV": 1.03, "magnetic_order": "none"}, "measured": ["Measured at an unlisted temperature: a = 5.967 Å (Stassen and Heyding, Canadian Journal of Chemistry, 1968; COD 9012408). The relaxed volume is 0.5% smaller. In the measured cell, the relaxed fractional coordinates put every atom within 0.01 Å of its measured place."], "notes_on_the_results": {"notes": ["Relaxed PtAs₂: space group Pa-3, 12 atoms in the primitive cell, 17.61 Å³ per atom, 10.84 g/cm³", "Neighbours: Pt has 6 As at 2.49 Å [PtAs₆ octahedron, angles 85 to 95°]. As has 1 As at 2.41 Å and 3 Pt at 2.49 Å.", "Formation energy: −0.534 eV per atom, from fcc Pt (space group Fm-3m) and grey As (space group R-3m).", "Magnetism: no moments survive from a start with parallel spins.", "Band gap (revPBE+D3): 0.30 eV, indirect, from a point near k = (0.37, 0, 0.36) to R. The least direct gap is 1.03 eV, at a point near k = (0.24, 0.06, 0). Here k is in the reciprocal axes of the conventional cell."]}, "run_times": {"this_calculation": ["revPBE+D3 single point, 3 runs (12 atoms): from 6 s (250 k-points) to 9 s (54 k-points, spin-polarised) on 4 vCPUs (Intel Xeon), summing to 22 s.", "revPBE+D3 relaxation (12 atoms, 5×5×5 k-mesh, 5 steps): 21 s on 4 vCPUs (Intel Xeon).", "revPBE+D3 single point with band energies, 3 runs (12 atoms, 108 k-points): from 27 s (bands at 66 k-points) to 38 s (bands at 88 k-points) on 4 vCPUs (AMD EPYC), summing to 93 s.", "s-dftd3, D3 dispersion energies at several volumes (12 atoms): 1 s on 4 vCPUs (Intel Xeon).", "Together these used 9.1 vCPU-minutes."]}}